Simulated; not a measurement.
{"material": "amorphous As₂₄Se₃₉Te₃₇", "family": "selector and phase-change alloys", "design": {"base": "Se", "second": "As", "second_percent": 24, "third": "Te", "third_percent": 37, "fourth": null, "fourth_percent": 0}, "nominal_atomic_percent": {"As": 24.0, "Se": 39.0, "Te": 37.0}, "method": "One cell of this glass, which learned potentials quenched from the melt and DFT then relaxed. One cell's values scatter about the glass's. The melts were cooled under a load, which was chosen to bring six trial glasses near their measured densities. So fast a quench leaves more disorder than a real glass has, and the composition may really crystallise or unmix. VASP then calculated the cells in r²SCAN+rVV10 at one k-point, without spin. A cell counts as relaxed if no force is over 0.15 eV/Å. A learned potential proposes how the ions follow a strain or a field, and directions in which it slides are pinned. That can leave one cell's modulus a fifth too high. The moduli are Voigt's averages, an upper bound. Neighbours are counted within 0.4 Å of the sum of their covalent radii but not across four-membered rings, and their means are over the atoms. The mean bond length averages each kind of bond's median. The formation energy is from the elements' crystals and molecules, whose runs had their own cutoff and k-meshes, with no correction. The electrons' responses are plain r²SCAN's. The spectrum is of independent electrons on a finer mesh, with the empty bands raised by HSE06's shift. Tauc's line is fitted where α is 100,000 to 400,000 per cm. The index is at 1550 nm, from that spectrum alone. The index leaves out the defects' absorption, below the Tauc gap or under 0.25 eV in r²SCAN. A nearly gapless cell's index can be a fifth from the others'.", "check_against_measurements": {"summary": "Against measurements on chalcogenide films and glasses, this method's mean error, and its root-mean-square error in a change, were: density 3% low and 4% (32 cases, and 1 with no value); Young's modulus 14% low and 20% (32 cases); index 7% high and 11% (18 cases); dielectric constant κ 4% high and 24% (8 cases, and 2 with no value); Tauc gap 22% low and 29% (27 cases). Over amorphous materials of all sorts, they were 1% high and 2% for 50 bond lengths, and 1% high and 13% for 53 coordination numbers. Between like materials the Tauc gap did no better than predicting no change. There were too few cases to judge dielectric constant κ. No formation energy or thermal conductivity was compared.", "properties": {"density": {"bar": "met", "least_change_taken_as_resolved": "10%"}, "Young's modulus": {"bar": "missed, with an error in a change of 20%, against a bar of 13% and 44% for predicting no change", "least_change_taken_as_resolved": "22%"}, "refractive index": {"bar": "missed, with an error in a change of 11%, against a bar of 3.5% and 22% for predicting no change", "least_change_taken_as_resolved": "13%"}, "mean bond length": {"bar": "missed, with an error in a change of 2.7% among films, against a bar of 2% and 22% for predicting no change", "least_change_taken_as_resolved": "4%"}, "mean coordination number": {"bar": "missed, with an error in a change of 13% (15% among films), against a bar of 10% and 69% for predicting no change", "least_change_taken_as_resolved": "17%"}}, "failed": {"Tauc gap, between like materials": "an error in a change of 29%, against a bar of 9% and 24% for predicting no change"}}, "atoms_in_the_cell": {"As": 24, "Se": 39, "Te": 37}, "density_g_per_cm3": 5.007, "mean_coordination": 2.36, "mean_bond_length_angstrom": 2.577, "formation_energy_ev_per_atom": 0.046, "static_dielectric_constant": 22.031, "refractive_index": 3.672, "tauc_gap_ev": 0.909, "electronic_dielectric_constant": 12.269, "hse06_gap_between_levels_at_gamma_ev": 0.773, "failures": ["It gave no elastic constants. They came out unstable, which this method's noise can cause."], "structure_from_the_learned_potential": {"cubic_cell_side_angstrom": 14.62, "positions_angstrom": {"As": [[9.268, 14.273, 2.005], [11.441, 2.233, 10.148], [2.173, 3.102, 1.685], [0.4, 0.184, 1.021], [0.673, 1.48, 11.13], [12.559, 9.081, 12.579], [6.924, 2.855, 6.591], [2.181, 2.948, 9.752], [5.903, 0.657, 3.05], [10.5, 12.354, 5.703], [13.208, 3.457, 0.495], [9.913, 14.268, 12.279], [3.216, 9.14, 12.203], [8.296, 11.105, 3.053], [7.447, 1.607, 13.903], [5.354, 4.407, 2.485], [5.773, 11.948, 5.392], [0.884, 8.299, 0.433], [2.583, 13.017, 10.685], [8.446, 11.334, 8.556], [5.592, 12.607, 8.846], [1.047, 5.062, 2.713], [10.896, 8.778, 8.226], [5.295, 5.632, 5.772]], "Se": [[6.796, 13.662, 7.084], [11.82, 6.925, 0.851], [7.47, 4.707, 5.137], [2.262, 6.309, 8.442], [1.281, 13.495, 13.868], [10.906, 12.594, 13.661], [4.901, 10.848, 11.881], [4.195, 2.961, 3.893], [5.077, 4.104, 7.619], [12.422, 10.813, 5.425], [8.917, 10.517, 5.363], [10.46, 12.166, 2.475], [12.822, 9.893, 9.217], [3.446, 3.537, 11.69], [13.691, 3.595, 2.873], [2.673, 9.814, 14.443], [0.639, 4.844, 9.518], [0.651, 14.095, 9.79], [7.877, 14.09, 3.936], [13.009, 1.085, 0.03], [2.218, 10.999, 9.59], [12.728, 1.1, 8.399], [4.018, 4.075, 0.467], [9.859, 1.596, 13.714], [0.808, 3.89, 14.348], [7.59, 12.619, 10.423], [13.741, 9.95, 14.541], [13.003, 3.704, 11.326], [10.441, 12.59, 8.131], [7.069, 12.635, 14.574], [8.669, 3.312, 8.212], [4.473, 13.986, 4.991], [8.505, 9.006, 1.833], [7.018, 3.589, 12.619], [12.038, 0.201, 11.263], [4.131, 14.422, 9.236], [3.973, 11.004, 6.657], [14.539, 8.589, 11.294], [9.197, 9.335, 9.809]], "Te": [[11.507, 6.236, 8.75], [6.749, 7.662, 6.756], [11.367, 5.665, 11.764], [5.202, 10.546, 2.844], [7.638, 2.575, 1.724], [11.048, 1.457, 2.96], [1.017, 13.627, 5.882], [4.915, 7.213, 12.974], [0.88, 8.258, 7.557], [10.235, 7.457, 4.495], [0.631, 6.741, 12.905], [5.483, 6.538, 10.374], [11.962, 11.41, 11.418], [1.363, 9.949, 3.698], [14.086, 11.454, 7.229], [6.497, 10.246, 13.819], [8.022, 5.523, 0.19], [8.775, 7.445, 12.92], [13.126, 2.481, 6.281], [13.26, 14.558, 4.358], [10.201, 5.634, 2.251], [8.241, 1.08, 9.485], [13.889, 12.764, 2.254], [2.585, 0.991, 12.892], [11.018, 9.444, 1.101], [10.061, 2.194, 5.443], [1.522, 4.976, 5.316], [5.002, 9.082, 8.305], [8.327, 6.005, 10.636], [3.783, 6.757, 2.089], [12.074, 6.029, 5.895], [2.446, 13.306, 3.485], [3.798, 8.639, 4.202], [4.971, 13.825, 0.961], [14.555, 7.875, 4.904], [5.824, 2.085, 10.788], [1.426, 2.358, 6.153]]}}, "structure_relaxed_by_dft": {"cubic_cell_side_angstrom": 14.711, "positions_angstrom": {"As": [[9.345, 14.548, 1.994], [11.252, 1.794, 10.07], [2.194, 3.31, 1.432], [0.559, 0.136, 1.076], [0.749, 1.526, 11.354], [12.871, 9.008, 12.626], [6.91, 2.977, 6.467], [2.432, 2.762, 9.867], [6.071, 0.678, 2.999], [10.505, 12.346, 5.572], [13.495, 3.506, 0.255], [9.942, 14.148, 12.292], [3.22, 9.83, 12.715], [8.408, 11.209, 2.883], [7.596, 1.545, 13.904], [5.212, 4.666, 2.593], [5.657, 11.628, 5.424], [0.8, 8.401, 0.479], [2.459, 12.87, 10.785], [8.184, 11.38, 8.329], [5.482, 13.008, 8.622], [1.142, 5.406, 2.288], [10.531, 8.988, 7.907], [5.406, 5.877, 5.972]], "Se": [[6.719, 14.696, 7.388], [11.977, 7.088, 0.568], [7.582, 4.96, 5.267], [2.478, 6.3, 8.494], [1.43, 13.476, 14.043], [10.751, 12.321, 13.629], [4.735, 11.695, 12.774], [3.741, 3.378, 4.062], [5.177, 4.199, 7.701], [12.488, 10.881, 5.39], [8.908, 10.561, 5.231], [10.569, 12.266, 2.493], [12.652, 9.498, 9.034], [3.732, 3.436, 11.845], [13.989, 3.748, 2.615], [2.731, 9.857, 0.392], [1.024, 4.722, 9.625], [0.515, 14.15, 10.139], [7.928, 14.147, 3.92], [13.392, 1.123, 14.607], [2.066, 11.146, 9.31], [12.443, 0.754, 8.264], [4.339, 3.887, 0.45], [10.012, 1.259, 13.859], [0.972, 4.066, 14.108], [7.337, 12.652, 10.255], [13.957, 10.166, 14.528], [12.668, 3.742, 10.45], [10.312, 12.446, 8.026], [7.478, 12.959, 0.091], [8.721, 3.014, 8.124], [4.689, 13.867, 5.069], [8.827, 9.041, 1.822], [7.439, 3.511, 12.522], [12.09, 14.627, 11.3], [3.977, 14.509, 9.602], [3.759, 10.641, 6.419], [0.171, 8.984, 11.344], [8.871, 9.412, 9.582]], "Te": [[10.788, 6.399, 8.39], [6.765, 7.794, 7.126], [11.411, 4.998, 12.23], [5.39, 10.382, 3.075], [7.86, 2.402, 1.717], [11.213, 1.547, 3.027], [1.214, 13.961, 6.646], [5.112, 7.963, 13.065], [0.735, 7.928, 7.715], [10.258, 7.666, 4.233], [0.835, 7.006, 12.865], [5.717, 7.082, 10.526], [11.73, 11.085, 11.432], [1.266, 9.738, 3.734], [13.793, 11.346, 7.499], [6.679, 10.433, 13.983], [8.206, 5.657, 0.483], [8.832, 7.588, 13.384], [13.008, 2.489, 6.476], [13.287, 0.085, 4.311], [10.619, 5.719, 2.228], [8.318, 0.663, 9.333], [14.007, 12.892, 2.371], [2.665, 0.863, 13.098], [11.386, 9.623, 1.164], [9.962, 2.238, 5.532], [1.921, 5.203, 4.787], [4.863, 9.186, 8.59], [9.054, 6.187, 10.968], [3.997, 6.906, 1.895], [11.88, 5.996, 5.824], [2.309, 13.489, 4.116], [3.691, 8.525, 4.334], [5.248, 13.9, 0.977], [14.517, 7.606, 5.043], [5.889, 2.132, 11.002], [1.139, 1.991, 6.903]]}}, "run_times": ["melt and quench on a learned NEP in LAMMPS, and an anneal on PET-MAD-S 1.6, 6 runs (100 atoms): 795 to 1,303 s each on 4 vCPUs (AMD EPYC).", "r²SCAN+rVV10 relaxation in VASP, 6 runs (100 atoms): 1,507 to 2,677 s each on 16 vCPUs (AMD EPYC, Intel Xeon).", "r²SCAN response to a field in VASP, 4 runs (100 atoms): 2,767 to 6,241 s each on 16 vCPUs (AMD EPYC, Intel Xeon).", "r²SCAN+rVV10 elastic constants in VASP, 5 runs (100 atoms): 811 to 1,173 s each on 16 vCPUs (AMD EPYC).", "HSE06 levels in VASP, 4 runs (100 atoms): 128 to 252 s each on 16 vCPUs (AMD EPYC).", "r²SCAN optical spectrum in VASP, 4 runs (100 atoms): 564 to 1,049 s each on 16 vCPUs (AMD EPYC).", "r²SCAN+rVV10 force constants in VASP, 3 runs (100 atoms): 536 to 718 s each on 16 vCPUs (AMD EPYC, Intel Xeon).", "r²SCAN+rVV10 elastic constants in VASP, with no result: 1,368 s on 16 vCPUs (AMD EPYC)."]}